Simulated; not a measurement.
{"formula": "CaBiO3", "space_group": "P2_1/c", "property": "lattice thermal conductivity", "of": {"temperature_K": 300}, "method": {"name": "harmonic phonons by finite displacements in r²SCAN", "program": "Our DFT code for the forces and phonopy 4.13 for the interpolation, with our own scripts for the force constants and sums", "known_error": "In our tests of r²SCAN, 11 of 136 crystals with a measured structure had an imaginary mode, and in 7 crystals whose lowest mode was at 20i to 73i cm⁻¹, VASP's lay within 9 cm⁻¹ of it."}, "notes": ["Wavevectors q are in the reciprocal axes of the conventional cell.", "The vibrations are calculated without spin–orbit coupling, which can shift them with such heavy atoms.", "The remaining notes are on the crystal's structure and ground state.", "With spin–orbit coupling a gap in r²SCAN is usually too narrow, so it needn't be nearer the real one than the gap without."], "caution": "Some of these results are doubtful; see the notes after them.", "structure": {"cell": {"a": 5.744, "b": 6.015, "c": 10.08, "beta": 124.4}, "sites": [["Ca", "4e", 0.2279, 0.0565, 0.7443], ["Bi", "2a", 0, 0, 0], ["Bi", "2d", 0.5, 0, 0.5], ["O", "4e", 0.1396, 0.1805, 0.4396], ["O", "4e", 0.2457, 0.7087, 0.4212], ["O", "4e", 0.397, 0.0693, 0.265]], "relaxed_in": "r²SCAN", "starting_structure": "a calculated one from the Materials Project"}, "values": {"conductivity_W_per_m_K": null}, "ground_state": {"method": "r²SCAN", "program": "our DFT code", "energy_above_hull_meV_per_atom": 20, "magnetic_order": "none"}, "notes_on_the_results": {"notes": ["No conductivity was calculated, since the Boltzmann equation needs every phonon to be real.", "There are imaginary modes at 5 of the 8 wavevectors that were calculated. The lowest calculated mode is 67i cm⁻¹ at q = (1/2, 0, 0). It has 73% of its kinetic energy on O, 14% on Ca and 13% on Bi. O moves furthest. So the crystal would distort at 0 K, unless zero-point motion prevents it. Heat can make such a structure stable, which harmonic phonons can't show.", "The remaining notes are on the crystal's structure and ground state.", "The crystal lies 20 meV per atom above another structure of this formula, one from OQMD in space group R3.", "At its size, the gap in r²SCAN is typically 20 to 40% too narrow, by our tests, and can be under half the real one."]}, "run_times": {"this_property": ["Our DFT code, r²SCAN single point (20 atoms, 96 k-points): 32 s on 4 vCPUs (AMD EPYC).", "Our DFT code, r²SCAN single point, 144 runs: from 13 s (20 atoms, 96 k-points) to 49 s (40 atoms, 48 k-points) on 16 vCPUs (AMD EPYC), summing to 80 min.", "Our DFT code, r²SCAN DFPT permittivity and Born charges with their ground state (20 atoms, 60 k-points, further k-points of its own for the field's response): 49 s on 16 vCPUs (AMD EPYC).", "phonopy, phonon spectrum and thermal properties from given force constants (20 atoms): 18 s on 4 vCPUs (Intel Xeon).", "phonopy, phonon density of states from given force constants (20 atoms): 5 s on 4 vCPUs (Intel Xeon).", "Together these used 21 vCPU-hours."]}}